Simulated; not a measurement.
{"formula": "AgInGe2O6", "space_group": "C2/c", "property": "relaxed structure and formation energy", "method": {"name": "r²SCAN", "program": "dft", "known_error": "On oxides and halides in our tests, it missed measured formation enthalpies by 0.07 eV per atom and volumes by 1% on average. Its competing phases and elements may have used any of our builds. Put on one zero, their energies agreed within 0.13 meV per atom in nine of ten, but about one magnetic run in fifty ended in another state."}, "notes": ["A learned potential took the relaxation's first steps, and DFT finished it. No distortion of lower symmetry was looked for, except any that an order of spins or orbitals brings, so the crystal may be unstable against one.", "The hull is built from a list of measured and predicted phases of these elements, in the same method. Most of those were relaxed by a learned potential and then loosely by DFT, which in a few left the potential's cell as it was.", "In our tests the cohesive energies of 22 transition metals missed by 0.4 eV per atom on average, and a compound carries its elements' errors in proportion.", "A label such as O1 counts that element's sites, in the structure's order.", "Our list of phases has no other structure of this formula, so none was compared.", "r²SCAN puts Cu's and Ag's filled d levels too high, so such a compound's gap is typically 0.8 to 1.5 eV too narrow, and can close."], "caution": "Some of these results are doubtful; see the notes after them.", "structure": {"cell": {"a": 10.137, "b": 10.049, "c": 5.18, "beta": 98.53}, "sites": [["Ag", "4e", 0, 0.0763, 0.25], ["In", "4e", 0, 0.7227, 0.25], ["Ge", "8f", 0.1988, 0.4085, 0.279], ["O", "8f", 0.109, 0.2827, 0.115], ["O", "8f", 0.1317, 0.119, 0.6652], ["O", "8f", 0.1484, 0.4395, 0.5965]], "relaxed_in": "r²SCAN", "before_relaxation": {"source": "a calculated one from the Alexandria database", "space_group": "C2/c", "cell": {"a": 10.29, "b": 10.275, "c": 5.256, "beta": 99.55}, "sites": [["Ag", "4e", 0, 0.0777, 0.25], ["In", "4e", 0, 0.7236, 0.25], ["Ge", "8f", 0.2004, 0.4095, 0.2756], ["O", "8f", 0.1098, 0.2834, 0.1152], ["O", "8f", 0.13, 0.1181, 0.6658], ["O", "8f", 0.1505, 0.4402, 0.5911]]}}, "values": {"formation_energy_eV_per_atom": -1.498, "energy_above_hull_meV_per_atom": 90, "cohesive_energy_eV_per_atom": 4.5, "band_gap_eV": 0.61, "gap_is_direct": false, "least_direct_gap_eV": 0.74, "density_g_per_cm3": 5.91, "volume_Å3_per_atom": 13.04, "magnetic_order": "none", "dimensions_of_bonding": 3, "is_polar": false, "nearest_neighbours_Å": {"Ge–O": 1.71, "In–O": 2.04, "Ag–O": 2.4}, "neighbours": {"Ag": "6 O (2 at 2.40, 2 at 2.45 and 2 at 2.50 Å) and 2 Ag at 3.01 Å [AgO₆ octahedron, angles 68 to 110°]", "In": "6 O (2 at 2.04, 2 at 2.16 and 2 at 2.43 Å)", "Ge": "4 O at 1.71 to 1.83 Å [GeO₄ tetrahedron, angles 103 to 115°]", "O1": "1 Ge at 1.71 Å, 1 In at 2.04 Å (Ge–O–In 131°) and 1 Ag at 2.50 Å", "O2": "1 Ge at 1.72 Å, 1 In at 2.16 Å and 2 Ag at 2.40 and 2.45 Å", "O3": "2 Ge at 1.82 and 1.83 Å (121° apart) and 1 In at 2.43 Å"}, "shortest_distances_of_other_pairs_Å": {"Ge–Ge": 3.18, "Ag–In": 3.28, "In–Ge": 3.42, "Ag–Ge": 3.51}, "lowest_mixture_of_other_formulas": [{"formula": "GeO2", "space_group": "P4_2/mnm", "share_of_atoms": 0.6, "formation_energy_eV_per_atom": -1.818, "structure_is_from": "the Materials Project"}, {"formula": "AgInO2", "space_group": "P6_3/mmc", "share_of_atoms": 0.4, "formation_energy_eV_per_atom": -1.243, "structure_is_from": "the Materials Project"}], "energy_above_that_mixture_meV_per_atom": 90}, "notes_on_the_results": {"notes": ["With a gap as narrow as this crystal's, r²SCAN can put the wrong valley lowest, as it does in Ge.", "Through its 6 O, Ag shares edges with 2 Ag and 3 In, and corners with 6 Ge. Through its 6 O, In shares edges with 3 Ag, and corners with 8 Ge. Through its 4 O, Ge shares corners with 3 Ag, 4 In and 2 Ge (Ge–O–Ge 121°).", "The formation energy is relative to fcc Ag, tetragonal In, diamond Ge and O₂ molecules.", "No lower state came from starting with parallel or opposed spins.", "The band gap is indirect, from the zone-boundary point k = (0, 1, 0) to Γ. The least direct gap lies at Γ. Here k is in the reciprocal axes of the conventional cell."]}, "run_times": {"relaxation_and_ground_state": ["The learned potential PET-MAD, first guess at the structure, which DFT may not use (20 atoms): 20 s on 4 vCPUs (AMD EPYC).", "r²SCAN single point, 3 runs (20 atoms): from 11 s (48 k-points, light settings) to 27 s (48 k-points, spin-polarised, light settings) on 4 vCPUs (AMD EPYC), summing to 59 s.", "r²SCAN single point, 2 runs (20 atoms): 6 s (144 k-points) and 12 s (192 k-points) on 16 vCPUs (AMD EPYC).", "r²SCAN relaxation (20 atoms, 75 k-points, 6 steps): 12 s on 16 vCPUs (AMD EPYC).", "r²SCAN single point with band energies, 2 runs (20 atoms, 90 k-points): 8 s (bands at 10 k-points) and 14 s (bands at 150 k-points) on 16 vCPUs (AMD EPYC).", "Together these used 19 vCPU-minutes."]}}